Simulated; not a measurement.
{"formula": "NbOI2", "space_group": "C2", "property": "infrared spectrum", "method": {"name": "r²SCAN+rVV10, from the harmonic vibrations at Γ and the Born charges, with the response to a field in r²SCAN", "program": "dft", "known_error": "In our tests of r²SCAN on 200 measured infrared and Raman lines of 41 crystals, half of the frequencies were within 1.6% and nine in ten within 7%, soft ones worst, but no intensity was compared with a measurement."}, "notes": ["By symmetry, the optical modes are 11A + 10B, seen in both Raman and infrared spectra.", "Only a few kinds of bond are examined in naming a mode's motion, so it may also stretch others.", "The lines are at their harmonic, transverse frequencies. Stability away from Γ wasn't calculated. Intensities are areas, averaged over directions and for a mole of the formula as it's written. A relative one has the largest as 100. Brackets give the direction of the field that is absorbed. Only the main shares of the kinetic energy are given.", "The values leave out spin–orbit coupling."], "caution": "The crystal's structure or ground state is in some doubt; see the notes after the results.", "values": {"infrared_active_lines": 21, "strongest_line_cm-1": 463, "its_intensity_km_per_mol": 4605, "total_intensity_km_per_mol": 5140, "highest_polar_longitudinal_frequency_cm-1": 742, "lines": [{"frequency_cm-1": 55, "symmetry": "B (⊥ b)", "relative_intensity": 0, "raman_active": true, "kinetic_energy": "I 100%"}, {"frequency_cm-1": 61, "symmetry": "A (∥ b)", "relative_intensity": 0, "raman_active": true, "kinetic_energy": "I 99%"}, {"frequency_cm-1": 68, "symmetry": "B (⊥ b)", "relative_intensity": 0, "raman_active": true, "kinetic_energy": "I 100%"}, {"frequency_cm-1": 83, "symmetry": "A (∥ b)", "relative_intensity": 0, "raman_active": true, "kinetic_energy": "I 81%, Nb 15%"}, {"frequency_cm-1": 95, "symmetry": "A (∥ b)", "relative_intensity": 2, "raman_active": true, "kinetic_energy": "Nb 63%, I 33%"}, {"frequency_cm-1": 95, "symmetry": "B (⊥ b)", "relative_intensity": 0, "raman_active": true, "kinetic_energy": "Nb 90%"}, {"frequency_cm-1": 102, "symmetry": "A (∥ b)", "relative_intensity": 0, "raman_active": true, "kinetic_energy": "I 85%"}, {"frequency_cm-1": 108, "symmetry": "A (∥ b)", "relative_intensity": 0, "raman_active": true, "kinetic_energy": "I 97%"}, {"frequency_cm-1": 115, "symmetry": "B (⊥ b)", "relative_intensity": 0, "raman_active": true, "kinetic_energy": "I 96%"}, {"frequency_cm-1": 134, "symmetry": "B (⊥ b)", "relative_intensity": 0, "raman_active": true, "kinetic_energy": "I 97%"}, {"frequency_cm-1": 142, "symmetry": "A (∥ b)", "relative_intensity": 0, "raman_active": true, "kinetic_energy": "I 91%"}, {"frequency_cm-1": 164, "symmetry": "B (⊥ b)", "relative_intensity": 4, "raman_active": true, "kinetic_energy": "Nb 73%, I 27%"}, {"frequency_cm-1": 200, "symmetry": "A (∥ b)", "relative_intensity": 0, "raman_active": true, "kinetic_energy": "Nb 84%"}, {"frequency_cm-1": 211, "symmetry": "A (∥ b)", "relative_intensity": 0, "raman_active": true, "kinetic_energy": "Nb 50%, O 30%, I 20%"}, {"frequency_cm-1": 218, "symmetry": "B (⊥ b)", "relative_intensity": 3, "raman_active": true, "kinetic_energy": "O 95%"}, {"frequency_cm-1": 224, "symmetry": "A (∥ b)", "relative_intensity": 0, "raman_active": true, "kinetic_energy": "O 90%"}, {"frequency_cm-1": 225, "symmetry": "B (⊥ b)", "relative_intensity": 0, "raman_active": true, "kinetic_energy": "O 44%, I 28%, Nb 28%"}, {"frequency_cm-1": 264, "symmetry": "A (∥ b)", "relative_intensity": 0, "raman_active": true, "kinetic_energy": "O 64%, Nb 35%"}, {"frequency_cm-1": 271, "symmetry": "B (⊥ b)", "relative_intensity": 2, "raman_active": true, "kinetic_energy": "O 51%, Nb 43%"}, {"frequency_cm-1": 459, "symmetry": "B (⊥ b)", "relative_intensity": 0, "raman_active": true, "kinetic_energy": "O 93%", "motion": "stretches Nb–O"}, {"frequency_cm-1": 463, "symmetry": "A (∥ b)", "relative_intensity": 100, "raman_active": true, "kinetic_energy": "O 92%", "motion": "stretches Nb–O"}]}, "structure": {"cell": {"a": 15.341, "b": 3.898, "c": 7.527, "beta": 105.36}, "sites": [["Nb", "4c", 0.0005, 0, 0.2924], ["O", "4c", 0.0008, 0.4703, 0.2877], ["I", "4c", 0.1275, 0.9622, 0.0677], ["I", "4c", 0.1546, 0.9665, 0.5856]], "relaxed_in": "r²SCAN+rVV10", "starting_structure": "a calculated one from the Materials Project"}, "ground_state": {"method": "r²SCAN+rVV10", "program": "dft", "energy_above_hull_meV_per_atom": 0, "magnetic_order": "none"}, "notes_on_the_results": {"notes": ["The Born charges, as means over directions and each element's atoms, are 4.80 for Nb, −3.48 for O and −0.66 for I. A line's dipole needn't follow from the mean Born charges, since their principal values run from 2.22 to 8.37 for Nb, from −8.08 to −0.85 for O and from −1.90 to −0.05 for I.", "The remaining notes are on the crystal's structure and ground state.", "At its size, the gap in r²SCAN+rVV10 is typically 20 to 40% too narrow, by our tests, and can be under half the real one."]}, "run_times": {"this_property": ["r²SCAN+rVV10 finite-difference Γ-point phonons with their ground state (8 atoms, 96 k-points): 1.7 min on 16 vCPUs (AMD EPYC).", "r²SCAN DFPT permittivity and Born charges with their ground state (8 atoms, 96 k-points, further k-points of its own for the field's response): 34 s on 16 vCPUs (AMD EPYC).", "Together these used 37 vCPU-minutes."]}}